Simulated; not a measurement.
{"formula": "Ca2Rh3ZnGe4", "space_group": "P-4m2", "property": "electric field gradients and quadrupole couplings", "method": {"name": "r²SCAN", "program": "dft", "known_error": "In our tests on 74 crystals, 83 quadrupole couplings of various elements lay typically 10% from the measured ones, and within 25% four times in five, though small ones can be far off."}, "notes": ["The gradients are for atoms at rest. Vzz is the tensor's principal value of largest size. A coupling is the size of eQVzz/h, for the isotope's tabulated quadrupole moment Q (Stone, IAEA, INDC(NDS)-0833, 2021). A site's number counts its element's sites in the structure's order."], "structure": {"cell": {"a": 4.178, "c": 10.366}, "sites": [["Ca", "2g", 0, 0.5, 0.2536], ["Rh", "1a", 0, 0, 0], ["Rh", "2g", 0, 0.5, 0.6261], ["Zn", "1b", 0.5, 0.5, 0], ["Ge", "1c", 0.5, 0.5, 0.5], ["Ge", "1d", 0, 0, 0.5], ["Ge", "2g", 0, 0.5, 0.8629]], "relaxed_in": "r²SCAN", "starting_structure": "a calculated one from the Alexandria database"}, "values": {"sites": {"Ca": {"Vzz_1e21_V_per_m2": 1.39, "asymmetry": 0.31, "isotope": "43Ca", "quadrupole_coupling_size_MHz": 1.37, "highest_NQR_line_MHz": 0.291}, "Rh1": {"Vzz_1e21_V_per_m2": null}, "Rh2": {"Vzz_1e21_V_per_m2": -3.5, "asymmetry": 0.3}, "Zn": {"Vzz_1e21_V_per_m2": 1.46, "asymmetry": 0.0, "Vzz_axis": "along c", "isotope": "67Zn", "quadrupole_coupling_size_MHz": 4.32, "highest_NQR_line_MHz": 1.3}, "Ge1": {"Vzz_1e21_V_per_m2": -6.47, "asymmetry": 0.0, "isotope": "73Ge", "quadrupole_coupling_size_MHz": 30.7, "highest_NQR_line_MHz": 5.11}, "Ge2": {"Vzz_1e21_V_per_m2": -7.29, "asymmetry": 0.0, "isotope": "73Ge", "quadrupole_coupling_size_MHz": 34.6, "highest_NQR_line_MHz": 5.76}, "Ge3": {"Vzz_1e21_V_per_m2": 2.68, "asymmetry": 0.33, "isotope": "73Ge", "quadrupole_coupling_size_MHz": 12.7, "highest_NQR_line_MHz": 2.1}}}, "ground_state": {"method": "r²SCAN", "program": "dft", "energy_above_hull_meV_per_atom": 114, "magnetic_order": "none"}, "notes_on_the_results": {"notes": ["In 10²¹ V/m², Vzz comes out as +0.07 (asymmetry 0.00) at Rh1. That isn't given as a value, since it changes much with the k-points.", "At Ca, Rh2, Ge1, Ge2 and Ge3, a coarser mesh of k-points may change the gradient by up to a quarter, or by 0.04 × 10²¹ V/m² where it is small."]}, "run_times": {"this_property": ["r²SCAN single point with electric field gradients (10 atoms, 2,250 k-points): 23 s on 16 vCPUs (AMD EPYC).", "r²SCAN single point with electric field gradients (10 atoms, 1,014 k-points): 39 s on 4 vCPUs (AMD EPYC).", "Together these used 8.7 vCPU-minutes."]}}